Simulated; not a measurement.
{"material": "amorphous SiO₂/largely crystalline HfO₂ with an oxide layer of 75% Pb and 25% Sc", "family": "dipole layers between amorphous silica and largely crystalline hafnia", "design": {"dopant": "Sc", "codopant": "Pb", "share": 75}, "added_cations_1e14_per_cm2": {"Pb": 5.44, "Sc": 1.81}, "method": "Learned potentials made this structure. NEP89 quenched the two films, and PET-MAD relaxed them, and then, with every mass set to 25 u, melted the middle of the stack at 5000 K, held it at 3200 K for 4.5 ps, cooled it to 1400 K in 9 ps and then to 100 K, and relaxed it. r²SCAN at 500 eV (PAW, Γ point, dipole correction) then relaxed it for up to 12 steps, towards 0.12 eV/Å. Atoms tagged 0 stayed where the potentials put them, and those tagged 2 moved as one body. The undoped stacks' and crystalline oxides' values were calculated beforehand in the DFT code, with the same PAW files. A threshold shift is the vacuum step of a blank, which is the same stack with a layer of HfO₂, less this stack's.", "check_against_measurements": "This method missed its check: for six elements, differences between mean shifts were 0.32 V off, where 0.25 was allowed and predicting no change gives 0.44. That supports a large change's direction, and not its size. The other quantities are unchecked. No measured shift was compared for Pb. Measured with Sc alone, in other stacks: −0.05 V for a whole film of its oxide, with fixed charge taken out (Adachi et al., ECS Transactions 11(4), 157, 2007).", "limits": "There is no silicon channel, gate metal or fixed charge, and the layer was put at the interface by hand. The potentials have no explicit long-range electrostatics. PET-MAD's energies favour large dipoles more than r²SCAN's do, so it probably exaggerates differences between layers. The slab's free faces can set its gap. The melt's height is fixed by an assumed volume for each oxide, which the added thickness mostly repeats.", "note": "This is one small glass. Its step scatters from glass to glass by 0.6 to 1.2 V, depending on the layer, so only the mean of many is a prediction. A state's shares are as the DFT code divides it among the atoms, and another division would give other shares.", "zero_of_the_shifts": "The blank only adds HfO₂ to HfO₂, which should shift nothing, yet its vacuum step lies 0.26 ± 0.05 V from that of the stack with no layer, for an unknown cause. So the zero of these shifts is unsure by about that much, and those from the blank were mostly more negative than the measured ones.", "threshold_shift_of_all_cells_V": {"mean": -0.781, "standard_error": 0.069, "cells": 127, "mean_from_the_stack_with_no_layer": -0.507}, "r2SCAN": {"vacuum_step_hafnia_less_silica_eV": -0.929, "slab_gap_eV": 3.609, "highest_filled_state_shares": {"Si": 0.02, "O": 0.74, "Hf": 0.02, "Pb": 0.22, "Sc": 0.0}, "lowest_empty_state_shares": {"Si": 0.02, "O": 0.42, "Hf": 0.09, "Pb": 0.47, "Sc": 0.01}, "threshold_shift_V": -1.092, "largest_force_left_eV_per_angstrom": 0.08, "dopants": {"Pb": {"effective_coordination_number": 4.07, "oxygen_bond_angstrom": 2.391, "share_of_its_oxygens_on_Si": 0.38, "share_of_its_oxygens_on_Hf": 0.71}, "Sc": {"effective_coordination_number": 4.81, "oxygen_bond_angstrom": 2.059, "share_of_its_oxygens_on_Si": 0.36, "share_of_its_oxygens_on_Hf": 0.73}}, "Si_O_Si_bridges": 43, "oxygens_on_one_Si": 10, "O_O_bonds": 0}, "structure_from_the_learned_potentials": {"cell_angstrom": [10.5, 10.5, 29.0], "elements": "Si O O Si O O Si O O O O O O O O O O O Si Si O Si O O O O Si Si O O Si O O Si Si O Si O Si Si O O O O Si Si O O O O O O O Si Si O O O Si Si Si O O Si O O O Si O O O Si O Hf Hf O Hf O O O Hf O O Hf O O O O O O Hf Hf Hf O O O O Hf O Hf Hf O O Hf Hf O O Hf O Hf Hf O Hf O Hf O Hf O O O O O Hf O O Hf O O O Hf O O O O O O O O O O O Hf O Hf O O O Pb O O O Pb Pb Pb Pb Sc Sc O O Pb O", "tags": "11011001011100100110111101100100010001010000011110010010001101101000101011122212211221222112121122221112122112222112111122112212112121122122111211111111111111111", "positions_angstrom": [[3.944, 9.448, 11.313], [3.427, 6.808, 9.516], [6.627, 9.704, 5.247], [9.754, 0.274, 10.428], [6.543, 4.278, 12.54], [6.718, 4.893, 7.441], [4.509, 2.993, 8.154], [5.904, 2.876, 8.968], [7.6, 8.615, 7.539], [1.485, 1.758, 13.048], [4.65, 5.53, 11.315], [8.498, 10.344, 9.494], [5.556, 5.339, 5.104], [1.045, 4.351, 5.765], [4.101, 9.784, 9.731], [8.348, 3.036, 8.104], [1.243, 9.675, 5.378], [7.138, 4.868, 10.025], [0.565, 5.69, 11.002], [0.204, 8.68, 6.155], [3.258, 8.009, 11.688], [6.7, 8.449, 11.809], [2.891, 0.084, 11.873], [9.055, 7.804, 9.438], [4.457, 6.346, 7.224], [9.645, 0.352, 12.016], [3.357, 6.502, 11.089], [7.862, 9.688, 6.324], [9.864, 2.401, 6.068], [0.344, 4.264, 10.274], [4.021, 10.445, 8.264], [7.293, 3.114, 5.656], [2.915, 6.08, 5.131], [0.856, 2.846, 9.704], [3.371, 5.82, 8.286], [4.822, 3.277, 6.575], [7.117, 3.914, 8.685], [0.414, 9.562, 10.251], [1.555, 5.878, 6.02], [6.298, 5.351, 11.364], [3.652, 4.265, 8.704], [3.831, 10.454, 5.144], [1.917, 5.953, 7.602], [3.85, 1.557, 8.353], [6.113, 4.17, 6.102], [2.722, 1.808, 11.995], [6.708, 8.645, 10.167], [7.893, 5.496, 17.922], [5.338, 9.331, 12.121], [1.891, 1.73, 5.996], [5.171, 9.845, 7.282], [2.18, 2.363, 10.535], [8.015, 0.734, 6.813], [0.844, 2.901, 6.501], [1.068, 5.58, 16.852], [9.223, 9.119, 5.646], [2.683, 10.059, 7.428], [0.941, 3.118, 8.114], [0.096, 8.267, 9.28], [7.888, 8.87, 9.121], [2.395, 0.167, 5.942], [9.89, 5.781, 12.096], [7.805, 8.852, 12.878], [8.362, 2.306, 6.634], [0.771, 6.946, 9.94], [4.749, 7.971, 5.225], [0.517, 7.113, 5.763], [4.431, 6.442, 5.61], [6.717, 6.812, 11.888], [0.293, 8.938, 7.762], [10.252, 1.689, 9.853], [5.069, 9.499, 5.683], [9.917, 0.349, 16.612], [6.498, 2.16, 19.776], [9.091, 0.483, 18.508], [3.71, 9.191, 22.076], [4.827, 7.443, 22.365], [6.192, 0.44, 23.838], [0.883, 9.506, 14.519], [3.708, 5.696, 22.077], [4.825, 0.442, 22.363], [5.219, 5.416, 18.098], [9.192, 8.057, 16.283], [7.49, 9.185, 23.466], [3.71, 2.194, 22.075], [10.388, 7.333, 20.244], [8.96, 5.689, 22.077], [6.236, 2.186, 21.879], [8.635, 0.436, 23.888], [7.595, 7.405, 19.765], [0.493, 9.086, 16.402], [2.242, 9.19, 23.47], [1.288, 5.766, 19.822], [3.386, 3.943, 23.889], [2.415, 3.968, 19.988], [5.055, 3.936, 20.225], [8.634, 3.934, 23.887], [4.824, 3.944, 22.363], [8.639, 7.437, 23.894], [7.487, 2.185, 23.464], [3.787, 0.48, 18.584], [10.458, 2.407, 18.225], [0.594, 4.406, 15.886], [2.239, 2.192, 23.465], [6.723, 5.554, 16.203], [0.943, 3.942, 23.839], [8.961, 9.185, 22.076], [1.296, 9.126, 19.763], [1.27, 7.1, 16.35], [10.079, 7.437, 22.368], [10.075, 3.937, 22.364], [0.99, 9.18, 21.886], [7.49, 5.686, 23.466], [2.381, 0.425, 20.031], [6.394, 9.17, 19.71], [3.391, 7.444, 23.896], [1.261, 2.218, 19.781], [7.56, 0.434, 19.999], [5.565, 4.137, 15.603], [5.044, 0.442, 20.242], [6.238, 9.183, 21.882], [6.198, 7.437, 23.839], [3.892, 3.868, 18.542], [2.246, 9.678, 17.728], [6.193, 3.94, 23.837], [2.239, 5.692, 23.469], [2.368, 7.434, 19.545], [0.986, 2.186, 21.881], [7.585, 3.988, 20.039], [9.037, 3.922, 18.669], [6.237, 5.687, 21.881], [5.073, 2.152, 18.296], [0.987, 5.686, 21.883], [10.346, 3.977, 20.238], [2.41, 5.192, 17.75], [3.385, 0.443, 23.888], [8.959, 2.184, 22.073], [5.067, 9.458, 18.146], [0.948, 7.436, 23.844], [0.944, 0.442, 23.839], [10.343, 0.548, 20.154], [6.381, 5.766, 19.756], [5.154, 7.424, 20.219], [10.075, 0.436, 22.364], [7.947, 2.238, 18.224], [10.469, 5.657, 18.16], [4.081, 2.414, 12.5], [9.341, 7.413, 13.794], [7.792, 9.343, 18.123], [2.596, 2.192, 18.078], [8.114, 5.578, 14.748], [3.852, 7.539, 17.464], [4.366, 4.25, 13.706], [8.69, 4.019, 13.286], [7.182, 9.266, 15.899], [9.03, 7.494, 18.402], [0.879, 10.391, 12.814], [10.318, 9.088, 18.448], [6.028, 7.37, 16.086], [1.041, 2.149, 16.122], [2.088, 5.67, 11.655]]}, "structure_after_r2SCAN": {"cell_angstrom": [10.5, 10.5, 29.0], "elements": "Si O O Si O O Si O O O O O O O O O O O Si Si O Si O O O O Si Si O O Si O O Si Si O Si O Si Si O O O O Si Si O O O O O O O Si Si O O O Si Si Si O O Si O O O Si O O O Si O Hf Hf O Hf O O O Hf O O Hf O O O O O O Hf Hf Hf O O O O Hf O Hf Hf O O Hf Hf O O Hf O Hf Hf O Hf O Hf O Hf O O O O O Hf O O Hf O O O Hf O O O O O O O O O O O Hf O Hf O O O Pb O O O Pb Pb Pb Pb Sc Sc O O Pb O", "tags": "11011001011100100110111101100100010001010000011110010010001101101000101011122212211221222112121122221112122112222112111122112212112121122122111211111111111111111", "positions_angstrom": [[3.986, 9.503, 11.308], [3.447, 6.814, 9.512], [6.627, 9.704, 5.247], [9.744, 0.346, 10.395], [6.601, 4.384, 12.556], [6.718, 4.893, 7.441], [4.509, 2.993, 8.154], [5.905, 2.88, 8.964], [7.6, 8.615, 7.539], [1.56, 1.943, 12.885], [4.696, 5.612, 11.341], [8.552, 10.42, 9.387], [5.556, 5.339, 5.104], [1.045, 4.351, 5.765], [4.14, 9.773, 9.716], [8.348, 3.036, 8.104], [1.243, 9.675, 5.378], [7.145, 4.882, 10.011], [0.61, 5.742, 10.996], [0.204, 8.68, 6.155], [3.278, 8.074, 11.669], [6.743, 8.528, 11.836], [2.979, 0.194, 11.808], [9.071, 7.879, 9.48], [4.457, 6.346, 7.224], [9.579, 0.378, 11.977], [3.388, 6.561, 11.092], [7.862, 9.688, 6.324], [9.864, 2.401, 6.068], [0.436, 4.33, 10.246], [4.021, 10.445, 8.264], [7.293, 3.114, 5.656], [2.915, 6.08, 5.131], [0.916, 2.899, 9.702], [3.371, 5.82, 8.286], [4.822, 3.277, 6.575], [7.117, 3.914, 8.685], [0.436, 9.646, 10.235], [1.555, 5.878, 6.02], [6.35, 5.419, 11.356], [3.652, 4.265, 8.704], [3.831, 10.454, 5.144], [1.917, 5.953, 7.602], [3.85, 1.557, 8.353], [6.113, 4.17, 6.102], [2.844, 1.919, 11.897], [6.766, 8.808, 10.206], [8.066, 5.987, 17.673], [5.361, 9.38, 12.145], [1.891, 1.73, 5.996], [5.171, 9.845, 7.282], [2.293, 2.427, 10.428], [8.015, 0.734, 6.813], [0.844, 2.901, 6.501], [1.246, 6.015, 16.556], [9.223, 9.119, 5.646], [2.683, 10.059, 7.428], [0.941, 3.118, 8.114], [0.115, 8.324, 9.296], [7.911, 8.935, 9.111], [2.395, 0.167, 5.942], [9.913, 5.819, 12.055], [7.797, 8.9, 12.972], [8.362, 2.306, 6.634], [0.802, 7.014, 9.95], [4.749, 7.971, 5.225], [0.517, 7.113, 5.763], [4.431, 6.442, 5.61], [6.785, 6.898, 11.803], [0.293, 8.938, 7.762], [10.297, 1.768, 9.915], [5.069, 9.499, 5.683], [10.13, 0.8, 16.308], [6.703, 2.635, 19.474], [9.272, 0.931, 18.211], [3.918, 9.667, 21.774], [5.036, 7.918, 22.063], [6.401, 0.916, 23.535], [1.151, 9.786, 14.302], [3.917, 6.172, 21.774], [5.034, 0.917, 22.06], [5.4, 5.925, 17.827], [9.373, 8.484, 15.99], [7.699, 9.661, 23.164], [3.918, 2.67, 21.772], [10.589, 7.791, 19.943], [9.169, 6.164, 21.775], [6.445, 2.662, 21.577], [8.844, 0.911, 23.585], [7.792, 7.887, 19.492], [0.703, 9.526, 16.172], [2.451, 9.666, 23.167], [1.488, 6.234, 19.531], [3.594, 4.419, 23.587], [2.621, 4.442, 19.666], [5.259, 4.41, 19.914], [8.843, 4.41, 23.584], [5.033, 4.42, 22.06], [8.848, 7.913, 23.591], [7.696, 2.661, 23.161], [3.99, 0.948, 18.293], [10.655, 2.884, 17.921], [0.728, 4.867, 15.58], [2.448, 2.668, 23.162], [6.823, 5.974, 16.004], [1.152, 4.418, 23.536], [9.17, 9.661, 21.774], [1.495, 9.592, 19.472], [1.443, 7.543, 16.083], [10.288, 7.913, 22.066], [10.284, 4.413, 22.061], [1.199, 9.656, 21.583], [7.699, 6.162, 23.164], [2.586, 0.889, 19.74], [6.586, 9.642, 19.399], [3.6, 7.92, 23.593], [1.462, 2.688, 19.474], [7.764, 0.906, 19.698], [5.674, 4.504, 15.505], [5.249, 0.916, 19.937], [6.447, 9.659, 21.579], [6.406, 7.913, 23.537], [4.102, 4.331, 18.217], [2.415, 10.13, 17.443], [6.402, 4.416, 23.535], [2.448, 6.168, 23.166], [2.566, 7.895, 19.243], [1.195, 2.661, 21.579], [7.795, 4.455, 19.757], [9.235, 4.395, 18.386], [6.446, 6.163, 21.578], [5.277, 2.615, 17.999], [1.196, 6.162, 21.581], [10.549, 4.443, 19.941], [2.618, 5.614, 17.386], [3.594, 0.919, 23.585], [9.168, 2.66, 21.771], [5.243, 9.92, 17.844], [1.157, 7.912, 23.542], [1.153, 0.918, 23.536], [10.544, 1.027, 19.844], [6.584, 6.246, 19.476], [5.352, 7.901, 19.914], [10.284, 0.912, 22.061], [8.146, 2.71, 17.928], [10.67, 6.1, 17.872], [4.217, 2.496, 12.391], [9.575, 7.588, 13.72], [7.979, 9.799, 17.82], [2.795, 2.646, 17.776], [8.27, 5.874, 14.609], [4.026, 8.006, 17.152], [4.422, 4.328, 13.666], [8.782, 4.171, 13.305], [7.348, 9.692, 15.51], [9.201, 7.953, 18.113], [0.931, 10.578, 12.623], [10.487, 9.554, 18.184], [6.192, 7.794, 15.749], [1.224, 2.597, 15.84], [2.123, 5.735, 11.668]]}, "run_times": ["melt and quench of 2 cells with the learned potential PET-MAD, 64 runs (161 atoms): 2,574 to 8,389 s each on 4 vCPUs (AMD EPYC, Intel Xeon).", "r²SCAN relaxation, 128 runs (161 atoms): 114 to 1,259 s each on 16 vCPUs (AMD EPYC, Intel Xeon).", "HSE06 single point, 4 runs (161 atoms): 429 to 962 s each on 16 vCPUs (AMD EPYC, Intel Xeon)."]}